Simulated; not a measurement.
{"formula": "AgSbTeO6", "space_group": "P-31c", "property": "spin–orbit splittings at the band edges", "method": {"name": "r²SCAN with spin–orbit coupling", "program": "dft", "known_error": "In our tests on 11 semiconductors with no atom heavier than tellurium, r²SCAN's split-off energies were typically 5% under the measured ones (in Carrier and Wei, arXiv:cond-mat/0403409), while its gaps are usually too narrow, and its spin splittings have had only one test against measurement (Sakano et al., arXiv:1205.3005)."}, "notes": ["The bands, and so the gap, were made self-consistent with spin–orbit coupling, with no atom moved.", "The crystal has an inversion, which with time reversal keeps every level twofold, so no band's spins are split.", "The remaining notes are on the crystal's structure and ground state.", "r²SCAN puts Cu's and Ag's filled d levels too high, so such a compound's gap is typically 0.8 to 1.5 eV too narrow, and can close."], "values": {"r²SCAN_gap_without_the_coupling_eV": 0.7, "r²SCAN_gap_with_the_coupling_eV": 0.66, "valence_top_at": "Γ", "conduction_bottom_at": "Γ", "valence_spin_splitting_meV": 0, "valence_spin_splitting_coefficient_α_eV_Å": 0, "conduction_spin_splitting_meV": 0, "conduction_spin_splitting_coefficient_α_eV_Å": 0}, "structure": {"cell": {"a": 5.25, "c": 10.4}, "sites": [["Ag", "2b", 0, 0, 0], ["Sb", "2c", "1/3", "2/3", 0.25], ["Te", "2d", "2/3", "1/3", 0.25], ["O", "12i", 0.0082, 0.3812, 0.6455]], "relaxed_in": "r²SCAN", "starting_structure": "a calculated one from the Alexandria database"}, "ground_state": {"method": "r²SCAN", "program": "dft", "energy_above_hull_meV_per_atom": 0, "magnetic_order": "none"}, "notes_on_the_results": {"notes": ["Without the coupling, neither edge is a threefold level that lies clear of the other bands, so no split-off energy is given."]}, "run_times": {"this_property": ["r²SCAN+SOC single point with band energies (18 atoms, 75 k-points, with a search for the band edges over many further k-points): 15 s on 16 vCPUs (AMD EPYC)."]}}